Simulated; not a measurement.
{"formula": "AgSnVO5", "space_group": "C2/c", "property": "surface energy and band edges", "of": {"face": "(1 1 0)", "termination": "O, with AgV at 1.59 Å beneath it as cut"}, "method": {"name": "r²SCAN on a slab", "program": "dft"}, "notes": ["The cut isn't flat, but goes round some atoms.", "The slab is bare and stoichiometric. A learned potential (PET-OMat) chose its cut and starting positions, from which r²SCAN relaxed it, with its middle held.", "The values leave out spin–orbit coupling.", "The remaining notes are on the crystal's structure and ground state.", "r²SCAN puts Cu's and Ag's filled d levels too high, so such a compound's gap is typically 0.8 to 1.5 eV too narrow, and can close."], "caution": "Some of these results are doubtful; see the notes after them.", "structure": {"cell": {"a": 7.106, "b": 9.016, "c": 7.356, "beta": 113.69}, "sites": [["Ag", "4e", 0, 0.3307, 0.25], ["Sn", "4a", 0, 0, 0], ["V", "4e", 0, 0.6734, 0.25], ["O", "4e", 0, 0.0801, 0.25], ["O", "8f", 0.0937, 0.2123, 0.6206], ["O", "8f", 0.1925, 0.4366, 0.9112]], "relaxed_in": "r²SCAN", "starting_structure": "a calculated one from the Alexandria database", "slab": {"atoms": 64, "thickness_A": 21.1, "surface_cell": {"a": 5.74, "b": 7.36, "gamma": 104.4}}}, "values": {"surface_energy_J_per_m2": null, "ionisation_energy_eV": null, "electron_affinity_eV": null}, "ground_state": {"method": "r²SCAN", "program": "dft", "energy_above_hull_meV_per_atom": 33, "magnetic_order": "none"}, "notes_on_the_results": {"notes": ["More than 3.5 Å below the face, neighbouring atoms move 0.8 Å against each other as the slab relaxes, so it may no longer be a piece of this crystal. So its figures are unreliable, and none is given as a value.", "The cut breaks 9.8 Ag–O (2.53 Å) and 4.9 Sn–O (2.09 Å) bonds per nm², besides 4.9 Ag–O (2.68 Å) contacts, for the two new faces together."], "on_the_method": {"known_error": "None applies, since it gives no value."}}, "run_times": {"this_property": ["The learned potential PET-OMat, first guess at the structure, which DFT may not use (16 atoms): 9 s on 4 vCPUs (AMD EPYC).", "The learned potential PET-OMat, screening and relaxations of candidate slabs, 3 runs (at most 128 atoms): from 3.1 min (1 face) to 21 min (14 faces) on 16 vCPUs, summing to 28 min.", "r²SCAN relaxation in a fixed cell, 8 runs (cell with vacuum): from 28 s (64 atoms, 6 k-points, 9 steps) to 91 s (64 atoms, 6 k-points, 10 steps) on 16 vCPUs, summing to 6.3 min.", "r²SCAN single point, 10 runs (cell with vacuum): from 9 s (64 atoms, 4 k-points) to 60 s (48 atoms, 12 k-points) on 16 vCPUs, summing to 4.2 min.", "r²SCAN single point, 3 runs (16 atoms): from 15 s (60 k-points) to 19 s (72 k-points) on 4 vCPUs (Intel Xeon), summing to 50 s.", "r²SCAN single point with band energies, 4 runs (cell with vacuum): from 37 s (64 atoms, 12 k-points, bands at 29 k-points) to 68 s (96 atoms, 8 k-points, bands at 22 k-points) on 16 vCPUs, summing to 3.5 min.", "r²SCAN single point with band energies, 2 runs (16 atoms, 45 k-points, bands at 1 k-point): 12 to 13 s each on 4 vCPUs (Intel Xeon).", "HSE06 single point with band energies (16 atoms, 45 k-points, bands at 2 k-points): 17 s on 16 vCPUs (AMD EPYC).", "HSE06 single point, 2 runs (64 atoms, cell with vacuum): 58 s (4 k-points) and 2.0 min (6 k-points) on 16 vCPUs (AMD EPYC).", "Together these used 12 vCPU-hours.", "These runs were for 4 cuts of its faces together."]}}